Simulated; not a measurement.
{"film": "RuAl", "face": "RuAl(110)", "precursor": "[RuCl2(CO)3]2", "co_reactants": ["Al(CH3)2Cl", "H2"], "about": "A calculated cycle of thermal atomic layer deposition (ALD), in growth on one face of the film itself, so it says nothing of nucleation on another material. Its values are calculated, and use a measurement only where they say so. The precursor and the process may never have been tried, and volatility wasn't calculated. * marks an adsorbed species, (g) a gas and (s) a solid. Formulas show which atoms are joined, and no multiple bonds.", "caveat": "In rev-vdW-DF2's tests of this slab with Cl, CO and an adatom, a finer k-mesh than the energies' moved an energy of adsorption by up to 0.007 eV (0.4%), a wider cell (where the site was the same) by 0.01 eV (0.6%), and more held layers by 0.05 eV (2.7%), where the percentages are of those energies' mean size. The clean slab has no moment in rev-vdW-DF2, but r²SCAN+rVV10 has a magnetic state that is 1 meV an atom lower, which isn't used.", "series": ["Thermal ALD on RuAl(110) with Al(CH3)2Cl and then H2, in which the metal's precursor changes", "Thermal ALD on RuAl(110) from [RuCl2(CO)3]2, in which the co-reactant changes", "Thermal ALD from [RuCl2(CO)3]2 and Al(CH3)2Cl and then H2, in which the film or its face changes"], "conditions": "[RuCl2(CO)3]2 at 10 Pa for 2 s, then Al(CH3)2Cl at 100 Pa for 10 s, then H2 at 100 Pa for 10 s, each followed by 5 s in vacuum. Single RuCl2(CO)3 units are in equilibrium with larger molecules, which are taken to land as such units with no barrier. Single Al(CH3)2Cl units are in equilibrium with larger molecules, which are taken to land as such units with no barrier.", "method": {"slab": "The slab was cut from the crystal at rev-vdW-DF2's lattice (a = 2.993 Å), and is 6.3 Å thick, with its lowest 50% of atoms held and Al and Ru outermost. In rev-vdW-DF2 its surface energy is 42% above that of the lowest face that was tried, (100), at chemical potentials midway between those of the film's equilibria with its two neighbouring solids.", "dft": "Plane-wave PAW DFT in our DFT code. Each adsorbed fragment and each step was calculated alone on a slab about 11 to 14 Å wide. Learned potentials proposed poses and paths, and rev-vdW-DF2 gave the structures and the adsorbates' harmonic vibrations. r²SCAN+rVV10, optB88-vdW and RPBE are single points on those. optB88-vdW is close kin to rev-vdW-DF2, so their agreement shows little. RPBE has no dispersion, and can leave a molecule unbound on those structures, which acts as a false barrier to its landing, so its kinetics means little for bulky precursors. r²SCAN+rVV10 would make this slab a magnet, so for states with a moment it ran without spin, and rev-vdW-DF2's change with spin was added. ", "network": "The steps were listed by rule: the loss of each ligand, the scissions of small fragments, chosen transfers of H and of ligands, and the ways to volatile products. A step outside that list may be faster. A metal complex or silane that any of our cycles doses is taken only in the pose in which it lands, even where a step makes it on the face. Some have a form that is lower by 0.2 to about 2 eV, so such a step can be far too slow. No step here joins C* to C2*, which can matter. The co-reactant by itself runs on all this cycle's steps, which depend on the precursor's ligands, so its own deposit, and whether growth counts as self-limited, can differ greatly between cycles on one face.", "rates": "Harmonic transition-state theory, on the adsorbates' own modes less a saddle's lowest, with those under 50 cm⁻¹ raised to that, and ideal gases with their full entropy. There's no tunnelling, and equivalent paths count once. Diffusion and a molecule's landing in its adsorbed state are assumed to have no barrier. An atom joins or leaves a solid, with no barrier, as a bare adatom. On a flat face a lone one usually lies well above the solid, so the last ligand may leave more easily at a real step or island. A metal atom can also do so with one of the face's O, as at a kink, and in a further run with one halogen. Either can give etching, which may or may not be real. Where DFT's layers of a compound film's own elements, or of Al or Zn, gather into islands, atoms also pass straight between those and the solids, which can speed etching as well as growth, though a step's values are a lone adatom's. Other atoms first have to leave theirs.", "simulation": "Our own mean-field rate equations, with 15 sites a nm² and nothing fitted to measurements, ran from the clean face for up to 100 cycles. Residues can go on building up for thousands, so even a growth that isn't marked as still changing may later fall, or stop. By-products never return, one with a metal, Si or B but no C or H leaves no faster than its vapour pressure in that functional allows (where it isn't also a reactant, and the calculated solids and 100 Pa of O2 can make it up; RPBE's is often many powers of ten above the others', and can give false etching), and the face keeps its structure. In a cycle, residues stay on top and block the face, and a solid that their chemical potentials favour is only noted. The precursor was also run by itself, on the steps that all its cycles on this face share, and once more with its metal's carbides, nitrides, oxides and phosphides free to grow and one atomic layer of the film within reach. Any carbon of its own can also become graphite, with no barrier, in a third such run, and in no other. In those three its own O, and its N except on a nitride, are crowded as its other fragments are. No other solid has a surface of its own, so the model can miss the growth of an oxide that ends a real window. The cycles ended sooner only where they repeated exactly, or were very slow to integrate. Any others are marked as still changing if their deposit varied by over 5% plus 0.005 atoms a nm² in the last 30, unless they swing. A swing's mean can depend on the time steps. The metal and each calculated compound of the film's two elements can grow, with no barrier to nucleation or to mixing, though a bare metal atom reaches a compound only through its pure solid, and one atomic layer of the earlier film can react in each cycle, or in the whole of a reactant's run by itself. Many windows rest on that depth. Bare foreign adatoms that are under 1e-20 a site name no solid, unless the face also holds islands of them, or bare carbon chains. A gas whose solids weren't calculated is assumed to have another halide's vapour pressure: RuCl3 takes RuI3's. In rev-vdW-DF2 at 300 °C, 37 pairs of one metal's like chlorides, bromides and iodides, of which at least one was under 100 Pa, differed by a mean 0.8 powers of ten (6% of the free energy of vaporisation), and Mo's and Rh's fluorides by up to 4.", "crowding": "A fragment's binding weakens as in DFT's layers of it, or of one with the same two or more atoms other than H, and steeply beyond the densest, which a small cell can make too sharp for a large ligand. Any other, and NH3, is raised by the layer's spreading pressure times its van der Waals footprint, and if it's volatile by at most its binding. Any attraction in DFT's layers is left out, unless single atoms gather into islands. A gas with a calculated vapour pressure counts as volatile above 1e-4 Pa, a sharp switch that can itself start or stop the growth. Only this cycle's own layers lend their curves, so another cycle on this face may crowd the same fragment differently. A molecule that may lie on top of the layer takes almost no room, so one that evaporates slowly can pile up past a layer. A metal complex's saddle is raised as its reactants are, and any other by the mean of its two sides. There are no hydrogen bonds between unlike species, so NH3 and H2O are hindered too much. In 5678 of our rev-vdW-DF2 calculations of a fragment or a saddle in a layer of another, made after this rule was chosen, the mean rise was 0.52 eV, and 0.80 eV by this rule, whose mean error was 0.50 eV (77% of the rises' mean size). 40% of those layers were of O, CO, Cl or F, and 75% on pure metals. A full layer can jam, since a step's products need their whole size in it, which can give a false lack of growth. Growth can be very sensitive to those sizes: making one residue 7% smaller cut one cycle's a hundredfold, and giving fragments that differ only in H their own sizes, in place of one, moved some onsets by over 200 K, in several functionals alike. The model also assumes that H crowds only H, that bare metal atoms crowd only each other, that a co-reactant's own O, N, halogen, Si, B, Al or Zn species crowd only each other (but for O beside a halide or oxide precursor), and that all the rest crowd each other. In DFT's layers those groups do crowd each other. The assumption stands in for a real layer's defects and for reactions on top of it, so the groups' amounts can add up to more than a real face holds. One further run has a single group."}, "checks_against_measurements": ["This model missed our pass mark against published processes (70% of each outcome right, and temperatures within 50 K, better than guessing their median and 75% in order). So did an earlier version, whose cases guided its changes. It ran at its own doses, on flat faces, and is fitted to no case, but wasn't built blind to any. Growth counted, self-limited or not, at any temperature that the paper tried, unless one foreign solid stayed favoured. The figures are rev-vdW-DF2's. Its new cases are too few for a pass. Of 6 processes that grew the metal, it grew it in 3, but all of those are just old cases with one more dose. In 6 that grew an oxide or a nitride, it grew no metal, but nothing else either. For 7 precursors, its temperatures of decomposition were a mean 219 K from the published ones (42% of the absolute temperature; +162 K with its sign), or 120 K (23%; +40 K) if their carbon can become graphite, against 85 K for guessing their median. Many of the published ones are only upper bounds, and one is disputed. On the old cases, which are no test of the changes, it grew the metal in 19 of the 24 that did (RPBE in 4, and rev-vdW-DF2 in 2 if every adsorbate crowds every other), and wrongly in 3 of the 11 that didn't. It was off by 78 K (16%; +58 K) in 18 lowest reported temperatures of growth, against 47 K for guessing, and by 267 K (50%; +255 K) in 8 of decomposition, or 126 K (24%; +37 K) with graphite, against 86 K. Temperatures outside 50 to 650 °C count as those ends, and without graphite 9 of the 15 precursors didn't decompose below 650 °C. Most of the processes that grew the metal burn the ligands of Ru, Rh or Ir, and none confirms the model's growth from a chloride, or of a silicide or an aluminide.", "The model also missed our pass mark on published processes for Co, Cu, Ni, Pt, W and four nitrides, with no silicide or aluminide among them. They were listed beforehand, but the model was then changed after runs on closely related cycles, and a few weren't calculated. In rev-vdW-DF2 it grew the metal in 13 of 15 that did (7 if every adsorbate crowds every other, and 4 in RPBE), though two of those were only a Cu precursor's own decomposition. The count stayed at 13 until more of nitrogen's steps were added, which made it 14, but that came after these results had been seen, so the gain is no test. It grew the metal in just 2 of 12 more that had been set aside as poorer tests. It grew a conducting nitride in 2 of 10 that did, and only from 450 °C. Of 28 that gave an oxide, another nitride or nothing, it wrongly grew the conductor in 11 (4 with that crowding), and nothing in 14. With O₂ or O₃ as the only co-reactant, all 12 processes of Co, Cu, Ni and W really gave oxides, but it gave the metal in 7. It was off by a mean 122 K (23% of the absolute temperature; +89 K with its sign) in 11 lowest reported temperatures of growth, most of all on the nitrides, against 79 K for guessing their median. In 11 temperatures of decomposition, many only bounds and none on Cu or Ni, it was off by 264 K (51%; +264 K), or 135 K (26%; +84 K) with graphite, against 66 K. Those figures count as 650 °C the 2 that didn't grow below that, and the 7 that didn't decompose (1 with graphite).", "Against the tabulated enthalpies of 26 whole reactions of 12 precursors (halides, carbonyls and RuO₄), for each molecule of precursor, the mean absolute error was 1.57 eV (47% of the mean size) in rev-vdW-DF2, 1.59 (47%) in r²SCAN+rVV10, 1.94 (57%) in optB88-vdW and 1.76 (52%) in RPBE. Every one was too far uphill in every method, so the methods' spread doesn't show this error. VASP repeated three of them in all but RPBE, and was a further 0.05 to 0.36 eV uphill (2% to 13% of the error). In rev-vdW-DF2, 93 differences between them of over 0.3 eV (5.1 on average) were 15% off, and 95% had the right sign. So rev-vdW-DF2 missed our pass mark (0.5 eV and 15%). For 3 that burn two precursors' ligands, the mean absolute error was 5.53 eV (8.9% of the mean size) in rev-vdW-DF2, 4.46 (7.1%) in r²SCAN+rVV10, 5.67 (9.1%) in optB88-vdW and 4.88 (7.8%) in RPBE. So rev-vdW-DF2 missed our pass mark (the same).", "Against 15 barriers of small molecules on Ru, Rh, Ir and NiAl, derived from measurements (three are those of functionals that match molecular beams, one of them RPBE), the mean absolute error was 0.41 eV (46% of the mean size) in rev-vdW-DF2, 0.50 (55%) in r²SCAN+rVV10, 0.35 (39%) in optB88-vdW and 0.16 (18%) in RPBE. On average rev-vdW-DF2 put the 7 from the gas 0.56 eV (77%) too low, the 5 splittings on the surface 0.29 eV (31%) too low and the 3 recombinations 0.28 eV (22%) too high. In rev-vdW-DF2, 29 differences between them of over 0.2 eV (0.87 on average) were 58% off, and 86% had the right sign. So rev-vdW-DF2 missed our pass mark (0.2 eV and 25%, with differences under 50% off and 85% right in sign). RPBE met it. Trends between faces are barely tested. No measured case had a halogen, a precursor or a large ligand, or was on Mo or a silicide.", "Against 9 binding energies of H, O and small molecules on Ru, Rh and Ir, derived from measurements, the mean absolute error was 0.33 eV (29% of the mean size) in rev-vdW-DF2, 0.49 (43%) in r²SCAN+rVV10, 0.33 (29%) in optB88-vdW and 0.29 (25%) in RPBE. In rev-vdW-DF2, all of them were too strong. RPBE's error is mostly that of NH₃ and two alkanes, which it binds too weakly or not at all. In rev-vdW-DF2, 7 differences between them of over 0.2 eV (0.61 on average) were 25% off, and 100% had the right sign. So rev-vdW-DF2 missed our pass mark (0.2 eV and 25%, with differences under 50% off and 85% right in sign). Trends between faces are barely tested. No measured case had a halogen, a precursor or a large ligand, or was on Mo or a compound."], "this_network": {"fragments": 69, "steps": {"with a saddle": 103, "with no saddle on their lowest proposed path": 5, "with an estimated top": 5, "dropped, since a fragment of theirs falls apart by itself": 3}, "layers": 15}, "how_steps_are_given": "Each functional's list is the reaction energy and the barrier (electronic, in eV), and log10 of the rate constant per second at 200, 300 and 400 °C. All are for the bare face, and count from reactants that lie apart, so crowding changes them. A rate is the constant times each reactant's coverage, and a landing's is for one site at its dose's pressure. The bonds and the prefactor are rev-vdW-DF2's, and the prefactor goes with the electronic barrier at 300 °C. The lists of fastest steps rank only scissions, chosen transfers and desorption, and not additions or most other reverse steps, which may be faster.", "cycle": {"simulation": "rev-vdW-DF2's at 150 °C", "outcome": "self-limited growth, off the film's composition, with solid C favoured", "its last cycle's balance for each Ru atom, to two figures, without traces but with side reactions, which an endless supply of gas can make huge": "0.5 [RuCl2(CO)3]2(g) + 0.65 [Al(CH3)2Cl]2(g) + 0.73 Al(CH3)2Cl(g) → 0.29 RuAl(s) + 0.71 Ru(s) + 1.2 Al(CH3)Cl2(g) + 0.53 AlCl3(g) + 0.6 C2H4(g) + 0.7 C2H2(g) + 3 CO(g) + 1.9 H2(g) + 0.26 CH4(g)", "doubt": "For its gases to leave at 150 °C, the model's crowding has to weaken their binding: C2H2's by at least 1.6 eV. On a real face they may stay, or react in another way.", "route": "One closed route along that cycle's net flows, for one unit of Ru. Others run beside it, so its net reaction needn't be the balance. On balance this route takes up no H2.", "net": {"reaction": "1/2 [RuCl2(CO)3]2(g) + [Al(CH3)2Cl]2(g) → Ru(s) + 2 Al(CH3)Cl2(g) + C2H4(g) + 3 CO(g) + H2(g)", "electronic energy, and free energy at 200, 300 and 400 °C with each gas at 1 bar, in eV": {"rev-vdW-DF2": [3.45, -0.8, -1.58, -2.36], "r²SCAN+rVV10": [3.99, -0.25, -1.04, -1.82], "optB88-vdW": [3.49, -0.75, -1.54, -2.32], "RPBE": [2.66, -1.59, -2.37, -3.15]}, "agreement": "The functionals agree on the sign at 300 °C, where they differ by up to 1.33 eV, or 81% of its mean size.", "by_other_methods": {"about": "Enthalpy at 298 K, partly from measurement. The gases and the solid's free atoms are in each method, in Gaussians, with rev-vdW-DF2's vibrations. The atoms condense by their elements' measured enthalpies of sublimation (CRC Handbook, 2000), and a compound forms from its elements in rev-vdW-DF2. It has no spin–orbit coupling, whose lowering of a heavy atom would put deposition further downhill. No rate or simulation uses it. Against the tabulated enthalpies of 12 reductions of gaseous halides and oxides by H₂, the mean absolute error was 0.46 eV (20% of the mean size) in ωB97M-V, 0.55 (23%) in ωB97M(2) and 0.35 (15%) in CCSD(T). So ωB97M-V missed our pass mark (0.5 eV and 15%). On the 26 reactions by which the slabs' methods were checked, the mean absolute error was 0.72 eV (21% of the mean size) in ωB97M-V, 0.85 (25%) in ωB97M(2) and 0.32 (9.4%) in CCSD(T). On the 3 that burn ligands, the mean absolute error was 1.68 eV (2.7% of the mean size) in ωB97M-V, 1.68 (2.7%) in ωB97M(2) and 0.32 (2.1%) in CCSD(T) (on the 1 that gave a value). No scored case had Rh or Ir.", "enthalpy_at_25_°C_eV": {"CCSD(T)": 2.25, "ωB97M-V": 2.04, "ωB97M(2)": 2.78}}}, "doses": [{"dose": "[RuCl2(CO)3]2", "sum": "1/2 [RuCl2(CO)3]2(g) → Ru(s) + 3 CO(g) + 2 Cl*", "steps": [{"step": "[RuCl2(CO)3]2(g) → 2 RuCl2(CO)3*", "times": "1/2", "rev-vdW-DF2": [-7.92, 0.0, 3.6, 3.4, 2.5], "r²SCAN+rVV10": [-9.01, 0.0, 3.6, 3.5, 3.3], "optB88-vdW": [-7.36, 0.0, 3.6, 3.5, 2.9], "RPBE": [-4.23, 0.0, 0.7, -1.3, -2.7]}, {"step": "RuCl2(CO)3* → RuCl(CO)3* + Cl*, with no saddle by assumption", "note": "Many starts of RuCl2(CO)3* fell apart as they relaxed on the learned potential PET-MAD, so the simulation lets it split and rejoin with no saddle, beside any path that has one. DFT didn't test that.", "reaction_energy_eV": {"rev-vdW-DF2": -0.77, "r²SCAN+rVV10": -0.86, "optB88-vdW": -0.69, "RPBE": -0.5}}, {"step": "RuCl(CO)3* → RuCl(CO)2* + CO*", "rev-vdW-DF2": [-0.07, 0.12, 11.8, 12.0, 12.2], "r²SCAN+rVV10": [0.04, 0.15, 11.5, 11.8, 12.0], "optB88-vdW": [-0.15, 0.05, 12.5, 12.6, 12.7], "RPBE": [-0.49, 0.0, 13.0, 13.1, 13.1], "log10_prefactor": 13.1}, {"step": "RuCl(CO)2* → RuCl(CO)* + CO*", "rev-vdW-DF2": [-0.11, 0.15, 11.1, 11.4, 11.6], "r²SCAN+rVV10": [-0.02, 0.14, 11.3, 11.5, 11.7], "optB88-vdW": [-0.18, 0.15, 11.2, 11.5, 11.6], "RPBE": [-0.32, 0.25, 10.1, 10.6, 10.9], "log10_prefactor": 12.7}, {"step": "RuCl(CO)* → RuCl* + CO*", "rev-vdW-DF2": [-0.28, 0.4, 9.0, 9.8, 10.3], "r²SCAN+rVV10": [-0.16, 0.41, 8.9, 9.7, 10.2], "optB88-vdW": [-0.33, 0.33, 9.8, 10.4, 10.9], "RPBE": [-0.58, 0.2, 11.1, 11.5, 11.8], "log10_prefactor": 13.3}, {"step": "RuCl* → Ru* + Cl*", "rev-vdW-DF2": [0.26, 0.54, 6.6, 7.6, 8.3], "r²SCAN+rVV10": [0.22, 0.55, 6.5, 7.6, 8.3], "optB88-vdW": [0.29, 0.55, 6.6, 7.6, 8.3], "RPBE": [0.52, 0.76, 4.3, 5.7, 6.7], "log10_prefactor": 12.4}, {"step": "CO* → CO(g)", "times": "3", "rev-vdW-DF2": [2.26, 2.26, -7.7, -3.7, -0.9], "r²SCAN+rVV10": [2.42, 2.42, -9.4, -5.1, -2.1], "optB88-vdW": [2.2, 2.2, -7.1, -3.2, -0.5], "RPBE": [1.9, 1.9, -3.9, -0.5, 1.8], "log10_prefactor": 16.2}, {"step": "Ru* → Ru(s)", "reaction_energy_eV": {"rev-vdW-DF2": -1.53, "r²SCAN+rVV10": -1.58, "optB88-vdW": -1.46, "RPBE": -1.42}}]}, {"dose": "Al(CH3)2Cl", "sum": "[Al(CH3)2Cl]2(g) + 2 Cl* → 2 Al(CH3)Cl2(g) + C2H4(g) + H2(g)", "steps": [{"step": "[Al(CH3)2Cl]2(g) → 2 Al(CH3)2Cl*", "rev-vdW-DF2": [-2.59, 0.0, 4.4, 2.6, 1.0], "r²SCAN+rVV10": [-3.04, 0.0, 4.7, 3.8, 2.2], "optB88-vdW": [-2.45, 0.0, 4.5, 3.0, 1.4], "RPBE": [-0.76, 0.0, 1.1, -0.5, -1.6]}, {"step": "Al(CH3)2Cl* + Cl* → Al(CH3)2Cl2*", "times": "2", "note": "Its lowest proposed path had no saddle. Any further barrier is the height of a pose on that path over the lowest one. In DFT further bonds parted beyond its top.", "rev-vdW-DF2": [0.31, 0.31, 10.0, 10.6, 11.0], "r²SCAN+rVV10": [0.4, 0.4, 9.0, 9.7, 10.3], "optB88-vdW": [0.34, 0.34, 9.6, 10.2, 10.7], "RPBE": [0.41, 0.41, 8.9, 9.7, 10.2], "log10_prefactor": 13.3}, {"step": "Al(CH3)2Cl2* → Al(CH3)Cl2* + CH3*", "times": "2", "note": "In DFT further bonds parted beyond its top.", "rev-vdW-DF2": [-0.5, 0.06, 11.7, 11.9, 11.9], "r²SCAN+rVV10": [-0.63, 0.03, 12.0, 12.1, 12.1], "optB88-vdW": [-0.51, 0.05, 11.8, 11.9, 12.0], "RPBE": [-0.59, 0.04, 11.9, 12.0, 12.0], "log10_prefactor": 12.4}, {"step": "Al(CH3)Cl2* → Al(CH3)Cl2(g)", "times": "2", "rev-vdW-DF2": [2.13, 2.13, -4.7, -1.0, 1.7], "r²SCAN+rVV10": [2.42, 2.42, -7.8, -3.5, -0.5], "optB88-vdW": [2.11, 2.11, -4.5, -0.8, 1.8], "RPBE": [1.07, 1.07, 6.6, 8.4, 9.6], "log10_prefactor": 17.8}, {"step": "CH3* → CH2* + H*", "times": "2", "rev-vdW-DF2": [-0.27, 0.3, 10.8, 11.2, 11.5], "r²SCAN+rVV10": [-0.37, 0.31, 10.6, 11.1, 11.4], "optB88-vdW": [-0.24, 0.33, 10.4, 10.9, 11.2], "RPBE": [-0.24, 0.32, 10.6, 11.1, 11.4], "log10_prefactor": 13.8}, {"step": "CH2* → CH* + H*", "times": "2", "rev-vdW-DF2": [-0.67, 0.2, 11.9, 12.1, 12.3], "r²SCAN+rVV10": [-0.82, 0.18, 12.1, 12.3, 12.4], "optB88-vdW": [-0.6, 0.26, 11.2, 11.5, 11.8], "RPBE": [-0.61, 0.24, 11.5, 11.7, 12.0], "log10_prefactor": 13.9}, {"step": "2 CH* → C2H2*", "rev-vdW-DF2": [0.08, 1.38, -2.6, 0.0, 1.8], "r²SCAN+rVV10": [0.22, 1.51, -4.0, -1.2, 0.8], "optB88-vdW": [0.03, 1.34, -2.1, 0.4, 2.2], "RPBE": [0.1, 1.41, -2.9, -0.3, 1.6], "log10_prefactor": 12.1}, {"step": "C2H2* → CHC* + H*", "rev-vdW-DF2": [0.31, 1.27, 2.0, 4.1, 5.7], "r²SCAN+rVV10": [0.24, 1.32, 1.4, 3.6, 5.2], "optB88-vdW": [0.33, 1.31, 1.5, 3.7, 5.3], "RPBE": [0.37, 1.26, 2.1, 4.2, 5.7], "log10_prefactor": 15.3}, {"step": "CHC* + H* → CH2C*", "rev-vdW-DF2": [0.1, 0.86, 5.0, 6.6, 7.7], "r²SCAN+rVV10": [0.23, 0.99, 3.6, 5.5, 6.8], "optB88-vdW": [0.06, 0.86, 5.0, 6.6, 7.8], "RPBE": [-0.09, 0.69, 6.8, 8.1, 9.0], "log10_prefactor": 14.2}, {"step": "CH2C* + H* → CH2CH*", "rev-vdW-DF2": [0.37, 0.75, 5.0, 6.4, 7.4], "r²SCAN+rVV10": [0.51, 0.86, 3.8, 5.5, 6.6], "optB88-vdW": [0.31, 0.75, 5.0, 6.4, 7.4], "RPBE": [0.34, 0.74, 5.1, 6.5, 7.5], "log10_prefactor": 13.0}, {"step": "CH2CH* + H* → C2H4*", "rev-vdW-DF2": [0.19, 0.45, 8.2, 9.1, 9.7], "r²SCAN+rVV10": [0.29, 0.55, 7.1, 8.2, 8.9], "optB88-vdW": [0.14, 0.45, 8.2, 9.1, 9.7], "RPBE": [0.13, 0.44, 8.3, 9.2, 9.8], "log10_prefactor": 13.0}, {"step": "C2H4* → C2H4(g)", "rev-vdW-DF2": [1.37, 1.37, 2.3, 4.8, 6.5], "r²SCAN+rVV10": [1.56, 1.56, 0.3, 3.1, 5.1], "optB88-vdW": [1.26, 1.26, 3.5, 5.8, 7.3], "RPBE": [0.63, 0.63, 10.2, 11.3, 12.0], "log10_prefactor": 16.8}, {"step": "2 H* → H2*, with no saddle by assumption", "note": "Many starts of H2* fell apart as they relaxed on the learned potential PET-MAD, so the simulation lets it split and rejoin with no saddle, beside any path that has one. DFT didn't test that.", "reaction_energy_eV": {"rev-vdW-DF2": 0.52, "r²SCAN+rVV10": 0.66, "optB88-vdW": 0.5, "RPBE": 0.49}}, {"step": "H2* → H2(g)", "rev-vdW-DF2": [0.78, 0.78, 6.4, 7.8, 8.7], "r²SCAN+rVV10": [0.94, 0.94, 4.7, 6.4, 7.5], "optB88-vdW": [0.69, 0.69, 7.4, 8.6, 9.4], "RPBE": [0.56, 0.56, 8.7, 9.7, 10.4], "log10_prefactor": 14.7}]}]}, "competing_reactions": {"fastest_steps_of_each_reactant_and_ligand": {"RuCl2(CO)3*": [{"step": "RuCl2(CO)3* + Al(CH3)2Cl* → RuCl(CO)3* + Al(CH3)2Cl2*", "note": "Its top isn't a converged saddle, but is held where a learned potential's was. In DFT further bonds parted beyond its top.", "rev-vdW-DF2": [-0.46, 0.0, 13.0, 13.1, 13.1], "r²SCAN+rVV10": [-0.46, 0.0, 13.0, 13.1, 13.1], "optB88-vdW": [-0.34, 0.0, 12.9, 12.7, 12.5], "RPBE": [-0.09, 0.24, 9.8, 10.1, 10.4], "log10_prefactor": 13.1}, {"step": "RuCl2(CO)3* → RuCl(CO)3* + Cl*, with no saddle by assumption", "values": "as above"}, {"step": "RuCl2(CO)3* → RuCl(CO)3* + Cl*", "rev-vdW-DF2": [-0.77, 0.1, 11.0, 11.2, 11.3], "r²SCAN+rVV10": [-0.86, 0.07, 11.4, 11.5, 11.5], "optB88-vdW": [-0.69, 0.14, 10.7, 10.9, 11.0], "RPBE": [-0.5, 0.13, 10.8, 11.0, 11.1], "log10_prefactor": 12.1}, {"step": "RuCl2(CO)3* → RuCl2(CO)3(g)", "rev-vdW-DF2": [4.9, 4.9, -32.5, -23.4, -17.1], "r²SCAN+rVV10": [5.56, 5.56, -39.5, -29.2, -22.0], "optB88-vdW": [4.66, 4.66, -29.9, -21.3, -15.3], "RPBE": [2.7, 2.7, -9.1, -4.1, -0.6], "log10_prefactor": 19.6}], "Al(CH3)2Cl*": [{"step": "RuCl2(CO)3* + Al(CH3)2Cl* → RuCl(CO)3* + Al(CH3)2Cl2*", "values": "as above"}, {"step": "Al(CH3)2Cl* → Al(CH3)2* + Cl*", "note": "Its lowest proposed path had no saddle. Any further barrier is the height of a pose on that path over the lowest one.", "rev-vdW-DF2": [-0.09, 0.0, 13.0, 12.9, 12.8], "r²SCAN+rVV10": [-0.1, 0.0, 13.0, 13.1, 13.1], "optB88-vdW": [-0.02, 0.01, 12.5, 12.4, 12.4], "RPBE": [-0.02, 0.15, 11.0, 11.2, 11.4], "log10_prefactor": 12.9}, {"step": "Al(CH3)2Cl* → Al(CH3)Cl* + CH3*", "rev-vdW-DF2": [-0.22, 0.09, 11.9, 12.0, 12.1], "r²SCAN+rVV10": [-0.26, 0.11, 11.6, 11.8, 11.9], "optB88-vdW": [-0.12, 0.11, 11.6, 11.8, 11.9], "RPBE": [-0.16, 0.12, 11.5, 11.7, 11.8], "log10_prefactor": 12.8}, {"step": "Al(CH3)2Cl* → Al(CH3)2Cl(g)", "rev-vdW-DF2": [1.94, 1.94, -2.1, 1.4, 3.7], "r²SCAN+rVV10": [2.24, 2.24, -5.3, -1.3, 1.5], "optB88-vdW": [1.89, 1.89, -1.6, 1.8, 4.1], "RPBE": [0.85, 0.85, 9.5, 10.9, 11.9], "log10_prefactor": 18.4}], "H2*": [{"step": "H2* → 2 H*", "rev-vdW-DF2": [-0.52, 0.02, 13.0, 13.1, 13.1], "r²SCAN+rVV10": [-0.66, 0.01, 13.0, 13.1, 13.1], "optB88-vdW": [-0.5, 0.03, 13.0, 13.1, 13.1], "RPBE": [-0.49, 0.02, 13.0, 13.1, 13.1], "log10_prefactor": 13.2}, {"step": "H2* → H2(g)", "values": "as above"}], "CO*": [{"step": "CO* → C* + O*", "rev-vdW-DF2": [-0.01, 1.72, -5.9, -2.8, -0.6], "r²SCAN+rVV10": [-0.24, 1.76, -6.2, -3.1, -0.8], "optB88-vdW": [0.01, 1.74, -6.1, -3.0, -0.8], "RPBE": [0.45, 2.13, -10.2, -6.3, -3.6], "log10_prefactor": 12.4}, {"step": "CO* → CO(g)", "values": "as above"}], "CH3*": [{"step": "CH3* → CH2* + H*", "values": "as above"}, {"step": "CH3* → CH3(g)", "rev-vdW-DF2": [2.2, 2.2, -6.2, -2.2, 0.5], "r²SCAN+rVV10": [2.17, 2.17, -5.8, -1.9, 0.8], "optB88-vdW": [2.08, 2.08, -4.8, -1.1, 1.5], "RPBE": [1.58, 1.58, 0.4, 3.2, 5.2], "log10_prefactor": 17.1}]}, "the_precursor_alone": {"about": "One dose and purge of the precursor on the clean face at 400 °C, in rev-vdW-DF2's simulation.", "gases_given_off_less_taken_up_per_nm2": {"CO(g)": 85, "RuCl2(CO)3(g)": -26, "Cl2(g)": 13, "AlCl3(g)": 7.5, "[RuCl2(CO)3]2(g)": -1.1, "RuCl3(g)": 0.03}, "left_on_each_nm2": {"Cl*": 8.1}, "doubt": "For its gases to leave at 400 °C, the model's crowding has to weaken their binding: Cl2's by at least 2.3 eV. On a real face they may stay, or react in another way.", "one_of_its_routes": "RuCl2(CO)3(g) → Ru(s) + Cl2(g) + 3 CO(g)", "steps": [{"step": "RuCl2(CO)3(g) → RuCl2(CO)3*", "rev-vdW-DF2": [-4.9, 0.0, 1.3, 2.9, 3.6], "r²SCAN+rVV10": [-5.56, 0.0, 0.2, 2.0, 3.1], "optB88-vdW": [-4.66, 0.0, 0.9, 2.5, 3.5], "RPBE": [-2.7, 0.0, 3.7, 3.7, 3.6]}, {"step": "RuCl2(CO)3* → RuCl2(CO)2* + CO*", "rev-vdW-DF2": [-0.78, 0.3, 9.9, 10.4, 10.8], "r²SCAN+rVV10": [-0.83, 0.33, 9.5, 10.1, 10.6], "optB88-vdW": [-0.76, 0.28, 10.0, 10.6, 10.9], "RPBE": [-0.75, 0.25, 10.4, 10.8, 11.2], "log10_prefactor": 13.1}, {"step": "RuCl2(CO)2* → RuCl2(CO)* + CO*", "rev-vdW-DF2": [0.0, 0.32, 9.7, 10.3, 10.7], "r²SCAN+rVV10": [0.15, 0.42, 8.6, 9.3, 9.9], "optB88-vdW": [-0.1, 0.26, 10.3, 10.7, 11.1], "RPBE": [-0.29, 0.24, 10.5, 10.9, 11.3], "log10_prefactor": 13.1}, {"step": "RuCl2(CO)* → RuCl2* + CO*", "rev-vdW-DF2": [-0.17, 0.34, 9.2, 9.8, 10.3], "r²SCAN+rVV10": [-0.09, 0.32, 9.4, 10.0, 10.4], "optB88-vdW": [-0.24, 0.33, 9.2, 9.9, 10.3], "RPBE": [-0.5, 0.23, 10.3, 10.7, 11.0], "log10_prefactor": 12.8}, {"step": "RuCl2* → RuCl* + Cl*", "rev-vdW-DF2": [-0.27, 0.41, 8.0, 8.8, 9.3], "r²SCAN+rVV10": [-0.23, 0.38, 8.4, 9.1, 9.6], "optB88-vdW": [-0.25, 0.41, 8.1, 8.8, 9.4], "RPBE": [-0.36, 0.39, 8.3, 9.0, 9.5], "log10_prefactor": 12.4}, {"step": "RuCl* → Ru* + Cl*", "values": "as above"}, {"step": "CO* → CO(g)", "times": "3", "values": "as above"}, {"step": "2 Cl* → Cl2(g)", "note": "No minimum was found for Cl2*, whose pieces stand for it.", "rev-vdW-DF2": [4.57, 4.57, -32.3, -24.0, -18.1], "r²SCAN+rVV10": [5.01, 5.01, -37.1, -27.9, -21.5], "optB88-vdW": [4.54, 4.54, -32.1, -23.8, -18.0], "RPBE": [3.67, 3.67, -22.8, -16.1, -11.4], "log10_prefactor": 16.2}, {"step": "Ru* → Ru(s)", "values": "as above"}]}, "by_thermodynamics": {"about": "Each reactant's most favourable overall reaction by itself or with the film, whatever its rate, among the calculated solids and this network's gases, by rev-vdW-DF2's free energy at 300 °C.", "[RuCl2(CO)3]2": {"reaction": "16/3 RuAl(s) + [RuCl2(CO)3]2(g) → 2 Al2O3(s) + 4/3 AlCl3(s) + 22/3 Ru(s) + 6 C(s)", "electronic energy, and free energy at 200, 300 and 400 °C with each gas at 1 bar, in eV": {"rev-vdW-DF2": [-20.79, -18.27, -17.77, -17.25], "r²SCAN+rVV10": [-21.89, -19.38, -18.87, -18.35], "optB88-vdW": [-21.85, -19.33, -18.83, -18.31], "RPBE": [-14.06, -11.54, -11.04, -10.51]}, "agreement": "The functionals agree on the sign at 300 °C, where they differ by up to 7.83 eV, or 47% of its mean size."}, "Al(CH3)2Cl": {"reaction": "4/3 RuAl(s) + Al(CH3)2Cl(g) → 2/3 Ru2Al3(s) + 1/3 AlCl3(s) + 1/2 C(s) + 3/2 CH4(g)", "electronic energy, and free energy at 200, 300 and 400 °C with each gas at 1 bar, in eV": {"rev-vdW-DF2": [-1.63, -1.45, -1.41, -1.38], "r²SCAN+rVV10": [-1.81, -1.62, -1.59, -1.55], "optB88-vdW": [-1.58, -1.39, -1.36, -1.32], "RPBE": [-1.16, -0.98, -0.95, -0.91]}, "agreement": "The functionals agree on the sign at 300 °C, where they differ by up to 0.64 eV, or 48% of its mean size."}, "H2": "none"}, "decomposition_in_the_gas": {"method": "Single points in Gaussian bases in our DFT code, on PBE0-D3(BJ) structures, for the single steps that a search with the learned potential OrbMol-v2 found likeliest. Saddles have transition-state theory's rates, and bonds that break without one a ceiling, from rejoining at every collision. The rates are for 10 Pa of the vapour in 100 Pa of N2, and are forward ones alone, so less is lost where the products rejoin. Surfaces, chains and routes of several steps aren't counted, and can be far faster. Against 5 measured rates of silanes' and aluminium alkyls' eliminations at high pressure, the rates were off by a mean factor of 18.1 in ωB97M-V, 19.8 in PBE0-D3(BJ) and 86.0 in r²SCAN-D4. As free-energy barriers, in ωB97M-V, 8 differences between them of over 0.2 eV (0.68 on average) were 29% off, and 100% had the right sign. So ωB97M-V missed our pass mark (tenfold, with differences under 50% off and 85% right in sign). No transition metal's rate was checked, nor the slowing at low pressure. These rates aren't in the simulation.", "[RuCl2(CO)3]2": {"fastest_at_400_°C": "Ru2Cl4(CO)6 → Ru2Cl4(CO)5 + CO", "doubts": ["Some of these results are doubtful; see the notes after them."], "log10 of a ceiling on the calculated channels' forward rate per second at 200, 300 and 400 °C": {"ωB97M-V": [6.9, 6.8, 6.8], "PBE0-D3(BJ)": [6.9, 6.8, 6.4], "r²SCAN-D4": [6.8, 6.8, 6.2], "ωB97M(2)": [6.9, 6.8, 6.8], "CCSD(T)": [6.9, 6.8, 6.8]}, "note": "The rate also counts the bridged molecule's own channels, which fade as it splits, so it can fall with temperature.", "notes_on_the_results": {"doubts": ["The splitting of Ru2Cl4(CO)6 isn't counted as decomposition. In ωB97M-V, under 0.1% of the formula units in 10 Pa are single RuCl2(CO)3 at 100 °C, and 6.03% at 400 °C. The total lacks their reactions with each other, and the oligomers' own channels, but for a neutral ligand's loss."]}}, "Al(CH3)2Cl": {"fastest_at_400_°C": "Al(CH3)2Cl → Al(CH3)Cl + CH3", "doubts": ["Some of these results are doubtful; see the notes after them."], "log10 of a ceiling on the calculated channels' forward rate per second at 200, 300 and 400 °C": {"ωB97M-V": [-21.8, -14.8, -9.9], "PBE0-D3(BJ)": [-19.4, -12.7, -8.2], "r²SCAN-D4": [-18.0, -11.5, -7.2], "ωB97M(2)": [-21.3, -14.4, -9.6], "CCSD(T)": [-20.6, -13.8, -9.1]}, "notes_on_the_results": {"doubts": ["The splitting of Al2(CH3)4Cl2 isn't counted as decomposition. In ωB97M-V, 0.942% of the formula units in 10 Pa are single Al(CH3)2Cl at 100 °C, and 100% at 400 °C. The total lacks their reactions with each other, and the oligomers' own channels."]}}, "H2": {"fastest_at_400_°C": "H2 → 2 H", "log10 of a ceiling on the calculated channels' forward rate per second at 200, 300 and 400 °C": {"ωB97M-V": [-39.8, -31.6, -25.8], "PBE0-D3(BJ)": [-38.0, -30.1, -24.5], "r²SCAN-D4": [-39.4, -31.3, -25.6], "ωB97M(2)": [-39.8, -31.6, -25.8], "CCSD(T)": [-40.2, -31.9, -26.1]}}}}, "simulated_growth": {"about": "Simulated every 25 °C. Growth is the metal's atoms a nm² in the last cycle, and counts from 0.15. It's unlimited, as in chemical vapour deposition, if it's over 30 or if a dose of the precursor by itself still deposits over a quarter as much after 200 to 1,900 s of it, on the shared steps, which lack any traps or routes that this cycle's add. That deposit may then still be changing, by tenfold or more. What one reactant deposits otherwise is named at about that share, and etching is a net loss of the metal. Such rates assume an endless supply of gas. Self-limited growth needn't be saturated, since the cycle may clear the residues that stop a reactant by itself. A window is where growth is self-limited, the metal's share of the deposit is within 9 at.% of the film's, the precursor doesn't go on depositing with its residues, and no foreign solid is named. One is named only if it's favoured at the end of every dose (in unlimited growth, of the precursor's), among the elements and the incomplete set of compounds, nearly all binary, that were calculated. The face also has to hold over one atom a nm² of each of its foreign elements, even if only in whole ligands, so a solid may be favoured within a window too. Of several, the one that gains most for each of its atoms is named, though another may be more stable. Where the cycles swing, and no solid passes that test in all of them, one that passes it in over half of them is named. All four functionals put every checked deposition from a halide, a carbonyl or RuO4 too far uphill, by about half of its enthalpy's mean size, so a lack of growth, or etching, may be false even where they agree.", "doubt": "Any metal from the precursor by itself grows at this compound face's rates, though it would soon cover the face, so such growth may be false. The precursor's carbon has no sink in the model's main runs, so any that stays shuts the face, and limits the growth by assumption. A lack of deposition by the precursor alone, or a window's upper end, is therefore no sign that it's stable. In the other limit, if its carbon can also become graphite with no barrier, which may be too easy, the precursor alone first goes on depositing at 300 °C in rev-vdW-DF2. Only bare C atoms and chains become graphite, so any other fragments can jam the face, and delay that by over 100 K. RuCl3 (which is assumed to be as volatile as RuI3) leaves as fast as its vapour pressure in the model allows at 425 to 525 °C in rev-vdW-DF2; 375 to 625 °C in r²SCAN+rVV10; 425 to 500 °C in optB88-vdW. That rate is an upper bound, and the pressure can be several powers of ten off, so any etching, onset or end of growth there is unsure. In rev-vdW-DF2 at 175 to 400 °C a dose converts or removes nearly all of the main solid in the one layer within reach, so with a deeper reach it might go on.", "rev-vdW-DF2": {"outcomes": {"50 to 75 °C": "no growth of RuAl, with solid Al2O3 favoured", "100 °C": "self-limited growth, off the film's composition, with solid C favoured", "125 °C": "self-limited growth, off the film's composition", "150 °C": "self-limited growth, off the film's composition, with solid C favoured", "175 °C": "self-limited growth, with solid C favoured; a dose converts or removes nearly all of the main solid within reach, so the amounts may depend on that assumed depth", "200 to 250 °C": "unlimited growth, with solid C favoured; a dose converts or removes nearly all of the main solid within reach, so the amounts may depend on that assumed depth", "275 to 300 °C": "unlimited growth, off the film's composition, with solid C favoured; a dose converts or removes nearly all of the main solid within reach, so the amounts may depend on that assumed depth", "325 °C": "unlimited growth, off the film's composition; a dose converts or removes nearly all of the main solid within reach, so the amounts may depend on that assumed depth", "350 to 475 °C": "unlimited growth, off the film's composition, with solid C favoured; a dose converts or removes nearly all of the main solid within reach, so the amounts may depend on that assumed depth", "500 to 650 °C": "unlimited growth, off the film's composition, with solid C favoured"}, "°C": [100, 150, 200, 250, 300, 350, 400], "Ru in a cycle": [0.63, 12, 35, 36, 39, 41, 52], "Al in a cycle": [0.079, 3.5, 35, 47, 76, 82, 100], "Ru from the precursor alone, with no sink for its carbon": [0, 0, 0, 0.017, 0.21, 1.9, 13], "Ru from the precursor alone, if its residues can form solids, and its carbon graphite, with no barrier": [0, 0, 0, 0.017, 0.21, 1.9, 13], "still_changing_in_the_last_cycle": "50 to 75 °C", "earlier_cycles_that_did_grow_where_the_last_doesn't,_if_ten_or_more": {"75 °C": 51}, "where_the_layer_swings_from_cycle_to_cycle_so_that_the_last_ones'_mean_is_given": "125 °C", "C left in broken ligands by its first dose": [0, 0, 0, 0, 0, 0, 0], "at_75_°C_where_the_cycles_give_no_growth": {"left_on_each_nm2": {"H*": 7.9, "C2H2*": 6.5, "AlH2Cl*": 3.8, "AlH2(CH3)*": 3.5}, "most_limiting_step": "C2H2* + H* → CH2CH*, in the dose and purge of H2. Its barrier on the bare face is 1.20 eV. Made ten times faster both ways, it raises the growth a few cycles later from 0.13 to 0.44, the most of 5 tried that pile up no residue. Over the last 20 of 200 more cycles the mean growth is 0.48 with that haste, and 0.1 without."}}, "r²SCAN+rVV10": {"outcomes": {"50 to 75 °C": "no growth of RuAl, with solid Al2O3 favoured", "100 to 125 °C": "self-limited growth, off the film's composition, with solid Al2O3 favoured", "150 to 200 °C": "self-limited growth, off the film's composition", "225 °C": "self-limited growth; a dose converts or removes nearly all of the main solid within reach, so the amounts may depend on that assumed depth", "250 to 275 °C": "unlimited growth; a dose converts or removes nearly all of the main solid within reach, so the amounts may depend on that assumed depth", "300 °C": "unlimited growth, off the film's composition; a dose converts or removes nearly all of the main solid within reach, so the amounts may depend on that assumed depth", "325 to 500 °C": "unlimited growth, off the film's composition, with solid C favoured; a dose converts or removes nearly all of the main solid within reach, so the amounts may depend on that assumed depth", "525 to 650 °C": "unlimited growth, off the film's composition, with solid C favoured"}, "°C": [100, 150, 200, 250, 300, 350, 400], "Ru in a cycle": [0.15, 4.2, 13, 37, 38, 41, 47], "Al in a cycle": [0, 0.4, 3.9, 38, 60, 82, 93], "Ru from the precursor alone, with no sink for its carbon": [0.021, 0, 0, 0, 0.01, 0.12, 1.0], "Ru from the precursor alone, if its residues can form solids, and its carbon graphite, with no barrier": [0.021, 0, 0, 0, 0.01, 0.12, 1.0], "C left in broken ligands by its first dose": [0, 0, 0, 0, 0, 0, 0], "at_75_°C_where_the_cycles_give_no_growth": {"left_on_each_nm2": {"H*": 7.9, "AlH2Cl*": 5.2, "C2H2*": 3.9, "AlH2(CH3)*": 3.4}, "most_limiting_step": "The face is still slowly filling with Cl and O, of which the doses remove less than they bring."}}, "optB88-vdW": {"outcomes": {"50 to 75 °C": "no growth of RuAl", "100 °C": "self-limited growth, off the film's composition", "125 °C": "self-limited growth, off the film's composition, with solid C favoured", "150 °C": "self-limited growth, off the film's composition, with solid C favoured; a dose converts or removes nearly all of the main solid within reach, so the amounts may depend on that assumed depth", "175 °C": "self-limited growth, with solid C favoured; a dose converts or removes nearly all of the main solid within reach, so the amounts may depend on that assumed depth", "200 to 225 °C": "unlimited growth, with solid C favoured; a dose converts or removes nearly all of the main solid within reach, so the amounts may depend on that assumed depth", "250 °C": "unlimited growth; a dose converts or removes nearly all of the main solid within reach, so the amounts may depend on that assumed depth", "275 to 375 °C": "unlimited growth, off the film's composition; a dose converts or removes nearly all of the main solid within reach, so the amounts may depend on that assumed depth", "400 to 500 °C": "unlimited growth, off the film's composition, with solid C favoured; a dose converts or removes nearly all of the main solid within reach, so the amounts may depend on that assumed depth", "525 to 650 °C": "unlimited growth, off the film's composition, with solid C favoured"}, "°C": [100, 150, 200, 250, 300, 350, 400], "Ru in a cycle": [2.0, 15, 34, 36, 38, 39, 42], "Al in a cycle": [0, 8.4, 35, 45, 65, 79, 84], "Ru from the precursor alone, with no sink for its carbon": [0, 0, 0, 0, 0.051, 0.46, 3.4], "Ru from the precursor alone, if its residues can form solids, and its carbon graphite, with no barrier": [0, 0, 0, 0, 0.051, 0.46, 3.4], "still_changing_in_the_last_cycle": "50 °C", "earlier_cycles_that_did_grow_where_the_last_doesn't,_if_ten_or_more": {"50 °C": 26, "75 °C": 14}, "C left in broken ligands by its first dose": [0, 0, 0, 0, 0, 0, 0], "at_75_°C_where_the_cycles_give_no_growth": {"left_on_each_nm2": {"C2H2*": 8.1, "H*": 7.8, "AlH2(CH3)*": 4.6, "AlH2Cl*": 1.8}, "most_limiting_step": "C2H2* + H* → CH2CH*, in the dose and purge of H2. Its barrier on the bare face is 1.17 eV. Made ten times faster both ways, it raises the growth a few cycles later from 0.13 to 0.62, the most of 28 tried that pile up no residue. Over the last 20 of 200 more cycles the mean growth is 0.64 with that haste, and 0.13 without."}}, "RPBE": {"outcomes": {"50 to 175 °C": "self-limited growth, off the film's composition, with solid C favoured", "200 °C": "self-limited growth, off the film's composition, with solid C favoured; a dose converts or removes nearly all of the main solid within reach, so the amounts may depend on that assumed depth", "225 to 325 °C": "self-limited growth, with solid C favoured; a dose converts or removes nearly all of the main solid within reach, so the amounts may depend on that assumed depth", "350 to 400 °C": "unlimited growth, with solid C favoured; a dose converts or removes nearly all of the main solid within reach, so the amounts may depend on that assumed depth", "425 to 475 °C": "unlimited growth, off the film's composition, with solid C favoured; a dose converts or removes nearly all of the main solid within reach, so the amounts may depend on that assumed depth", "500 to 650 °C": "unlimited growth, off the film's composition, with solid C favoured"}, "°C": [100, 150, 200, 250, 300, 350, 400], "Ru in a cycle": [10, 9.8, 9.2, 20, 26, 33, 40], "Al in a cycle": [0.21, 0.5, 3.7, 20, 26, 34, 50], "Ru from the precursor alone, with no sink for its carbon": [0, 0.0086, 0.042, 0.16, 0.55, 2.4, 8.1], "Ru from the precursor alone, if its residues can form solids, and its carbon graphite, with no barrier": [0, 0.0086, 0.042, 0.16, 0.55, 2.4, 8.1], "where_the_layer_swings_from_cycle_to_cycle_so_that_the_last_ones'_mean_is_given": "250 °C", "C left in broken ligands by its first dose": [0, 0, 0, 0, 0, 0, 0]}, "rev-vdW-DF2, if every adsorbate crowds every other": {"50 °C": "no growth of RuAl, with solid Al2O3 favoured", "75 to 125 °C": "no growth of RuAl", "150 to 325 °C": "self-limited growth, off the film's composition", "350 to 425 °C": "unlimited growth, off the film's composition", "450 to 650 °C": "unlimited growth, off the film's composition, with solid C favoured"}, "rev-vdW-DF2, if a metal atom can join or leave the film with one halogen, as at a kink": {"50 to 75 °C": "no growth of RuAl, with solid Al2O3 favoured", "100 °C": "self-limited growth, off the film's composition, with solid C favoured", "125 °C": "self-limited growth, off the film's composition", "150 °C": "self-limited growth, off the film's composition, with solid C favoured", "175 °C": "self-limited growth, with solid C favoured; a dose converts or removes nearly all of the main solid within reach, so the amounts may depend on that assumed depth", "200 to 250 °C": "unlimited growth, with solid C favoured; a dose converts or removes nearly all of the main solid within reach, so the amounts may depend on that assumed depth", "275 to 300 °C": "unlimited growth, off the film's composition, with solid C favoured; a dose converts or removes nearly all of the main solid within reach, so the amounts may depend on that assumed depth", "325 °C": "unlimited growth, off the film's composition; a dose converts or removes nearly all of the main solid within reach, so the amounts may depend on that assumed depth", "350 to 475 °C": "unlimited growth, off the film's composition, with solid C favoured; a dose converts or removes nearly all of the main solid within reach, so the amounts may depend on that assumed depth", "500 to 650 °C": "unlimited growth, off the film's composition, with solid C favoured"}}, "one_simulated_cycle": {"about": "Cycle 7 of rev-vdW-DF2's simulation at 150 °C, on each nm². Only the largest amounts are given.", "doses": [{"dose": "[RuCl2(CO)3]2", "gases_given_off_less_taken_up": {"CO(g)": 36, "[RuCl2(CO)3]2(g)": -5.9, "AlCl3(g)": 5.2, "H2(g)": 2.6, "C2H2(g)": 0.88, "C2H4(g)": 0.26, "HCl(g)": 0.095}, "left_after_its_purge": {"C2H2*": 4.1, "Cl*": 3.7, "AlCl3*": 3.1, "H*": 1.7, "CHC*": 0.14}, "change_in_solids": {"Ru(s)": 15, "RuAl(s)": -3.4}}, {"dose": "Al(CH3)2Cl", "gases_given_off_less_taken_up": {"H2(g)": 19, "Al(CH3)Cl2(g)": 14, "Al(CH3)2Cl(g)": -8.7, "[Al(CH3)2Cl]2(g)": -7.8, "C2H2(g)": 7.5, "C2H4(g)": 3.1, "CH4(g)": 3.0}, "left_after_its_purge": {"C2H2*": 7.5, "H*": 2.9, "AlHCl*": 2.1, "AlCl*": 1.6, "AlH2Cl*": 1.3, "AlH(CH3)*": 1.2}, "change_in_solids": {"Ru(s)": -3.8, "RuAl(s)": 3.8}}, {"dose": "H2", "gases_given_off_less_taken_up": {"C2H4(g)": 3.7, "H2(g)": 1.0, "CH4(g)": 0.026}, "left_after_its_purge": {"C2H2*": 4.6, "H*": 3.4, "AlHCl*": 2.1, "AlH2Cl*": 1.6, "AlCl*": 1.3, "C*": 1.1}, "change_in_solids": {"Ru(s)": -3.0, "RuAl(s)": 3.0}}]}, "simulated_window_up_to_400_°C": {"rev-vdW-DF2": "none", "r²SCAN+rVV10": "225 °C", "optB88-vdW": "none", "RPBE": "none", "agreement": "The functionals disagree on whether there is one.", "rev-vdW-DF2, if every adsorbate crowds every other": "none", "rev-vdW-DF2, if a metal atom can join or leave the film with one halogen, as at a kink": "none", "what the precursor's own deposition leaves of each window if its carbon can also become graphite with no barrier": {"r²SCAN+rVV10": "225 °C"}, "self-limited growth, without the window's other conditions": {"rev-vdW-DF2": "100 to 175 °C", "r²SCAN+rVV10": "100 to 225 °C", "optB88-vdW": "100 to 175 °C", "RPBE": "50 to 325 °C"}}}